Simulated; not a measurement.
{"formula": "K3CeY2Se6", "space_group": "C2/m", "property": "effective masses", "method": {"name": "r²SCAN+rVV10 without spin–orbit coupling or phonons, as the bare bands' conductivity masses, averaged over each edge's carriers at 300 K", "program": "The DFT code and BoltzTraP2 26.3.1", "known_error": "We have no test on magnets or on bands as narrow as its holes', whose masses depend strongly on the functional, and whose real carriers often hop as small polarons."}, "notes": ["A carrier's mass is the harmonic mean over directions.", "The distance to the next band is the least at one k-point, among the states within 0.1 eV of the edge.", "A density-of-states mass is that of one band with both spins which would hold as many carriers.", "The moments are held in their order, which a real crystal may have lost at 300 K. Another order, even of nearly the same energy, can halve or double a heavy mass.", "Values are capped at 50 mₑ. A heavier mass is only rough, and the interpolation's noise can make it far too light.", "Coordinates of k are in the reciprocal axes of the conventional cell.", "The remaining notes are on the crystal's structure and ground state.", "r²SCAN leaves the 4f electron of trivalent Ce at the Fermi level, which can make an insulator a metal. A partly filled 4f shell has several states in r²SCAN, and a calculation can end in one that is up to 0.1 eV per atom above the lowest.", "r²SCAN+rVV10 can choose the wrong magnetic order, or give one to a crystal that really has none."], "caution": "Some of these results are doubtful; see the notes after them.", "structure": {"cell": {"a": 7.346, "b": 12.726, "c": 7.938, "beta": 107.99}, "sites": [["K", "2a", 0, 0, 0], ["K", "4g", 0, 0.3353, 0], ["Ce", "2d", 0, 0.5, 0.5], ["Y", "4h", 0, 0.1669, 0.5], ["Se", "4i", 0.2273, 0, 0.7095], ["Se", "8j", 0.2413, 0.3288, 0.7099]], "relaxed_in": "r²SCAN+rVV10", "starting_structure": "a calculated one from the Alexandria database"}, "values": {"electron_mass_mₑ": 1.3, "electron_masses_by_direction_mₑ": {"at 7° from c": 1.4, "across that direction": 1.3}, "electron_density_of_states_mass_mₑ": 1.6, "effective_density_of_conduction_states_at_300_K_per_cm3": 4.9e+19, "conduction_bottom_at": "zone-boundary point k = (0, 1, 0)", "distance_to_the_next_conduction_band_of_its_spin_eV": 0.03, "distance_to_the_conduction_bottom_of_the_other_spin_eV": 0.06, "hole_mass_mₑ": "over 50", "hole_masses_by_direction_mₑ": {"along [10−1]": "over 50", "along b": "over 50", "at 4° from [101]": "over 50"}, "hole_density_of_states_mass_mₑ": 21, "effective_density_of_valence_states_at_300_K_per_cm3": 2.4e+21, "valence_top_at": "Γ", "distance_to_the_next_valence_band_of_its_spin_eV": 1.49, "distance_to_the_valence_top_of_the_other_spin_eV": 1.45}, "ground_state": {"method": "r²SCAN+rVV10", "program": "dft", "energy_above_hull_meV_per_atom": 4, "magnetic_order": "ferromagnetic", "kind_of_order_is_decided_in_this_method": false}, "notes_on_the_results": {"notes": ["The valence band comes within 0.02 eV of its top at the zone-boundary point k = (0, 1, 0) too.", "Holes, whose edge lies at Γ: 1200 mₑ along [10−1], 1400 along b and 2100 at 4° from [101], with a harmonic mean of 1500. Their band comes within 0.02 eV of that edge at the zone-boundary point k = (0, 1, 0), where the gap counts as direct. Their density-of-states mass, that of one band with both spins which would hold as many carriers as all their valleys do, is 20.9 mₑ. At the edge's own wavevector, the next band of its spin lies 1.49 eV lower. Among the states within 0.1 eV of the edge, that vertical distance is no smaller. The other spin's edge lies about 1.45 eV lower.", "HSE06 puts a band edge in another valley, so the masses may differ from these.", "HSE06 puts the valence top in the other spin, so the holes' masses may differ from these.", "The gap of these bands, 0.92 eV, is well under HSE06's, 2.83, so their edges may be other states than the real ones, or have other shapes.", "The conduction band may be cerium's 4f, which r²SCAN misplaces.", "The remaining notes are on the crystal's structure and ground state.", "The magnetic order is undecided, since the lowest states are too close to rank with confidence. The spins lie 7.3 Å or more apart and hardly couple, so they would be paramagnetic at all but the lowest temperatures.", "Beside the open 4f shell of trivalent Ce, the gap in r²SCAN+rVV10 usually opens at the 4f levels, and one of this size was typically a third of HSE06's in our tests."]}, "run_times": {"this_property": ["r²SCAN+rVV10 single point with band energies, 6 runs (12 atoms, 120 k-points, spin-polarised): from 46 s (bands at 27 k-points) to 3.5 min (bands at 259 k-points) on 16 vCPUs (Intel Xeon), summing to 14 min.", "BoltzTraP2, band interpolation and Boltzmann transport (12 atoms, 10 bands, 569 irreducible k-points): 37 s on 4 vCPUs (AMD EPYC).", "Together these used 3.7 vCPU-hours."]}}